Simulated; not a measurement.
{"material": "amorphous SiO₂/largely crystalline HfO₂ with an oxide layer of 50% B and 50% Sc, at 10.9×10¹⁴ cations/cm²", "family": "thinner and thicker dipole layers between amorphous silica and largely crystalline hafnia", "design": {"dopant": "Sc", "codopant": "B", "share": 50, "cations": 12}, "added_cations_1e14_per_cm2": {"B": 5.44, "Sc": 5.44}, "method": "Learned potentials made this structure. NEP89 quenched the two films, and PET-MAD relaxed them, and then, with every mass set to 25 u, melted the middle of the stack at 5000 K, held it at 3200 K for 4.5 ps, cooled it to 1400 K in 9 ps and then to 100 K, and relaxed it. r²SCAN at 500 eV (PAW, Γ point, dipole correction) then relaxed it for up to 12 steps, towards 0.12 eV/Å. Atoms tagged 0 stayed where the potentials put them, and those tagged 2 moved as one body. The undoped stacks' and crystalline oxides' values were calculated beforehand in the DFT code, with the same PAW files. A threshold shift is the vacuum step of a blank, which is the same stack with a layer of HfO₂, less this stack's. The blank's layer has as many cations as this one. What HSE06 adds to the blank is taken from a blank with eight. No cell was tested for whether bonds still join the silica to the hafnia.", "check_against_measurements": "At this dose the method failed its check. With La, Al and Y, mean shifts from the blank were 0.37 V off, where predicting no shift gives 0.29, though the three came out in the measured order. From the stack with no layer, which wasn't the check's zero, they were 0.20 V off. The measured values were interpolated or scaled from other doses, and the other elements and quantities are unchecked at this one. No measured shift was compared for B. Measured with Sc alone, in other stacks: −0.05 V for a whole film of its oxide, with fixed charge taken out (Adachi et al., ECS Transactions 11(4), 157, 2007).", "limits": "There is no silicon channel, gate metal or fixed charge, and the layer was put at the interface by hand. The potentials have no explicit long-range electrostatics. PET-MAD's energies favour large dipoles more than r²SCAN's do, so it probably exaggerates differences between layers. The slab's free faces can set its gap. The melt's height is fixed by an assumed volume for each oxide, which the added thickness mostly repeats.", "note": "This is one small glass. Its step scatters from glass to glass by 0.6 to 1.2 V, depending on the layer, so only the mean of many is a prediction. A state's shares are as the DFT code divides it among the atoms, and another division would give other shares.", "zero_of_the_shifts": "The blank only adds HfO₂ to HfO₂, which should shift nothing, yet its vacuum step lies 0.41 ± 0.05 V from that of the stack with no layer, for an unknown cause. So the zero of these shifts is unsure by about that much, and those from the blank were mostly more negative than the measured ones. This layer's mean shift is negative from the blank and positive from the stack with no layer, so the calculation doesn't show which way it moves a threshold.", "threshold_shift_of_all_cells_V": {"mean": -0.246, "standard_error": 0.081, "cells": 127, "mean_from_the_stack_with_no_layer": 0.161}, "r2SCAN": {"vacuum_step_hafnia_less_silica_eV": -1.788, "slab_gap_eV": 3.49, "highest_filled_state_shares": {"Si": 0.03, "O": 0.94, "Hf": 0.01, "B": 0.0, "Sc": 0.03}, "lowest_empty_state_shares": {"Si": 0.0, "O": 0.4, "Hf": 0.59, "B": 0.0, "Sc": 0.0}, "threshold_shift_V": 1.146, "largest_force_left_eV_per_angstrom": 0.088, "dopants": {"B": {"effective_coordination_number": 3.09, "oxygen_bond_angstrom": 1.39, "share_of_its_oxygens_on_Si": 0.12, "share_of_its_oxygens_on_Hf": 0.65}, "Sc": {"effective_coordination_number": 4.61, "oxygen_bond_angstrom": 2.054, "share_of_its_oxygens_on_Si": 0.35, "share_of_its_oxygens_on_Hf": 0.57}}, "Si_O_Si_bridges": 43, "oxygens_on_one_Si": 10, "O_O_bonds": 0}, "structure_from_the_learned_potentials": {"cell_angstrom": [10.5, 10.5, 30.0], "elements": "Si Si O O Si O Si O Si Si O O O O O O Si O O Si O O Si O O O O O Si O O O O Si O O Si Si O O Si O Si Si O O Si Si O O O O O O Si O O O O O O O Si O O Si O Si Si O O Si O O O O O O Hf O Hf O O O Hf O O O O O O O Hf O O Hf O O O Hf O Hf Hf Hf Hf O Hf O Hf Hf O Hf O O O O O Hf O O Hf Hf O O Hf Hf O O O O O O O O O Hf Hf O O O Hf O Hf Hf O O O O B O Sc O O Sc O O Sc O B O Sc B O O O O Sc B B O Sc B O O", "tags": "010100001110000111011110010011111110011000011100010101100011100111101110222111122111211111221222111121221221211221212112212121111211122211211112111111111111111111111111111111", "positions_angstrom": [[4.026, 0.804, 6.207], [8.591, 4.422, 9.601], [7.85, 9.579, 5.361], [8.018, 5.909, 9.897], [6.425, 9.243, 6.119], [7.815, 1.216, 8.575], [9.622, 6.257, 6.036], [5.628, 2.714, 8.854], [4.956, 7.783, 11.02], [2.929, 2.337, 10.922], [1.924, 5.528, 11.776], [0.784, 2.546, 5.516], [5.471, 4.987, 5.568], [0.204, 5.222, 5.336], [9.85, 6.064, 7.655], [6.002, 7.679, 9.775], [7.241, 2.626, 8.985], [1.937, 9.861, 9.584], [6.724, 6.075, 7.628], [6.581, 6.292, 9.217], [10.193, 4.443, 9.702], [3.692, 3.647, 10.362], [1.301, 4.288, 12.592], [9.876, 7.841, 5.689], [8.093, 5.905, 5.527], [4.79, 9.328, 11.511], [2.8, 4.302, 5.456], [1.184, 4.244, 7.529], [8.47, 7.812, 13.896], [8.337, 0.394, 12.365], [1.484, 6.278, 9.268], [2.2, 1.844, 9.555], [7.844, 3.208, 10.424], [4.687, 4.0, 9.156], [5.562, 5.177, 9.764], [3.598, 0.368, 7.741], [8.024, 10.09, 8.485], [2.057, 6.737, 10.719], [5.449, 6.897, 12.259], [4.524, 2.376, 6.051], [1.084, 0.961, 5.819], [5.212, 10.276, 5.735], [9.383, 9.387, 5.931], [8.67, 9.65, 11.404], [10.23, 4.21, 12.661], [3.628, 10.145, 13.815], [1.238, 4.073, 5.917], [2.177, 0.593, 8.529], [4.113, 4.438, 7.708], [7.421, 2.776, 13.102], [6.049, 7.687, 5.72], [3.567, 7.191, 10.458], [2.629, 0.649, 5.339], [7.832, 9.573, 10.013], [7.389, 1.225, 13.402], [6.734, 9.429, 7.721], [9.28, 9.691, 7.536], [1.032, 0.646, 7.407], [8.042, 3.805, 8.151], [1.913, 2.85, 12.082], [1.285, 8.005, 11.336], [10.432, 10.447, 5.238], [4.257, 4.004, 6.151], [7.878, 1.05, 14.963], [6.907, 6.714, 20.486], [1.159, 9.592, 11.005], [10.104, 9.844, 10.722], [0.467, 5.274, 8.549], [4.572, 0.062, 12.526], [8.51, 8.308, 12.348], [1.497, 10.494, 12.286], [6.55, 6.152, 6.034], [5.372, 9.893, 23.95], [7.838, 8.474, 22.608], [2.823, 10.017, 24.063], [2.343, 2.352, 15.332], [4.111, 9.688, 19.56], [0.155, 1.21, 22.08], [2.583, 2.627, 17.584], [10.346, 10.045, 24.106], [9.674, 1.47, 23.753], [6.967, 8.031, 14.609], [0.01, 8.337, 21.97], [4.255, 3.133, 20.471], [9.441, 4.808, 23.62], [8.751, 7.31, 17.104], [0.606, 8.738, 18.296], [1.626, 6.65, 20.267], [8.939, 10.244, 17.142], [0.132, 5.044, 21.943], [2.934, 6.674, 23.991], [7.862, 4.622, 22.437], [7.735, 0.349, 18.765], [0.438, 3.133, 23.9], [8.307, 6.5, 24.081], [6.594, 10.078, 22.38], [0.718, 7.022, 15.907], [2.01, 4.488, 14.097], [5.021, 5.141, 18.435], [7.984, 6.112, 18.735], [5.402, 1.418, 22.145], [5.794, 8.322, 19.818], [4.077, 8.356, 23.502], [1.767, 3.129, 22.374], [0.257, 9.034, 16.257], [2.59, 8.384, 22.087], [1.479, 10.08, 22.457], [6.497, 2.058, 19.254], [4.129, 1.17, 23.754], [9.893, 8.658, 19.882], [2.326, 4.358, 18.919], [9.499, 8.149, 23.658], [0.247, 6.56, 23.962], [5.375, 8.436, 21.865], [2.668, 4.922, 22.147], [9.415, 0.251, 19.884], [5.655, 1.86, 24.762], [4.682, 1.298, 19.966], [9.535, 6.663, 19.932], [8.525, 3.08, 24.462], [6.803, 6.448, 22.564], [0.704, 1.286, 19.724], [7.913, 0.99, 23.032], [2.677, 1.505, 19.33], [4.197, 5.057, 23.656], [3.95, 5.039, 20.107], [2.658, 4.401, 16.331], [4.334, 1.294, 17.49], [5.154, 5.241, 21.921], [3.353, 3.134, 23.825], [1.326, 9.881, 20.387], [4.155, 7.112, 20.005], [0.704, 1.95, 17.768], [5.426, 6.886, 23.938], [2.607, 1.266, 22.233], [1.56, 6.584, 22.393], [9.319, 1.75, 16.124], [6.414, 10.328, 20.363], [5.885, 4.413, 24.442], [2.105, 9.488, 15.467], [2.63, 8.316, 19.354], [9.927, 5.032, 18.054], [0.482, 5.029, 19.707], [6.714, 2.927, 23.523], [4.461, 9.775, 16.046], [6.539, 5.084, 14.466], [0.71, 3.111, 20.513], [5.24, 5.87, 16.206], [7.466, 2.976, 18.811], [3.006, 7.501, 17.632], [2.627, 6.561, 16.033], [7.619, 4.196, 19.29], [0.183, 0.546, 15.333], [7.582, 8.784, 16.483], [9.263, 8.796, 14.917], [6.11, 7.239, 17.96], [1.771, 0.616, 14.113], [7.941, 8.735, 19.158], [3.516, 9.256, 15.076], [5.921, 0.559, 13.227], [5.418, 6.852, 14.133], [4.921, 0.131, 16.977], [7.472, 5.134, 16.72], [6.188, 10.223, 17.501], [9.448, 3.624, 15.375], [3.916, 1.28, 11.661], [9.607, 5.682, 16.143], [5.368, 6.122, 17.592], [2.334, 3.717, 15.173], [3.739, 7.83, 14.794], [8.516, 4.258, 13.623], [6.504, 5.248, 15.798], [8.351, 2.255, 17.971], [8.943, 6.29, 14.155]]}, "structure_after_r2SCAN": {"cell_angstrom": [10.5, 10.5, 30.0], "elements": "Si Si O O Si O Si O Si Si O O O O O O Si O O Si O O Si O O O O O Si O O O O Si O O Si Si O O Si O Si Si O O Si Si O O O O O O Si O O O O O O O Si O O Si O Si Si O O Si O O O O O O Hf O Hf O O O Hf O O O O O O O Hf O O Hf O O O Hf O Hf Hf Hf Hf O Hf O Hf Hf O Hf O O O O O Hf O O Hf Hf O O Hf Hf O O O O O O O O O Hf Hf O O O Hf O Hf Hf O O O O B O Sc O O Sc O O Sc O B O Sc B O O O O Sc B B O Sc B O O", "tags": "010100001110000111011110010011111110011000011100010101100011100111101110222111122111211111221222111121221221211221212112212121111211122211211112111111111111111111111111111111", "positions_angstrom": [[4.026, 0.804, 6.207], [8.598, 4.416, 9.584], [7.85, 9.579, 5.361], [8.029, 5.904, 9.898], [6.425, 9.243, 6.119], [7.815, 1.216, 8.575], [9.622, 6.257, 6.036], [5.628, 2.714, 8.854], [4.961, 7.858, 10.894], [2.923, 2.376, 10.882], [1.972, 5.526, 11.662], [0.784, 2.546, 5.516], [5.471, 4.987, 5.568], [0.204, 5.222, 5.336], [9.85, 6.064, 7.655], [6.02, 7.708, 9.677], [7.243, 2.627, 8.972], [2.007, 9.821, 9.533], [6.724, 6.075, 7.628], [6.597, 6.29, 9.208], [10.201, 4.43, 9.688], [3.645, 3.69, 10.3], [1.287, 4.335, 12.492], [9.876, 7.841, 5.689], [8.093, 5.905, 5.527], [4.775, 9.409, 11.344], [2.8, 4.302, 5.456], [1.184, 4.244, 7.529], [8.563, 7.906, 13.772], [8.509, 0.483, 12.3], [1.471, 6.322, 9.218], [2.152, 1.835, 9.565], [7.848, 3.209, 10.408], [4.705, 4.016, 9.144], [5.577, 5.183, 9.779], [3.598, 0.368, 7.741], [8.024, 10.09, 8.485], [2.076, 6.772, 10.648], [5.487, 7.009, 12.141], [4.524, 2.376, 6.051], [1.084, 0.961, 5.819], [5.212, 10.276, 5.735], [9.383, 9.387, 5.931], [8.758, 9.723, 11.334], [10.217, 4.278, 12.472], [3.736, 10.283, 13.691], [1.238, 4.073, 5.917], [2.177, 0.593, 8.529], [4.113, 4.438, 7.708], [7.451, 2.827, 13.046], [6.049, 7.687, 5.72], [3.577, 7.236, 10.362], [2.629, 0.649, 5.339], [7.838, 9.604, 10.013], [7.485, 1.27, 13.3], [6.734, 9.429, 7.721], [9.28, 9.691, 7.536], [1.032, 0.646, 7.407], [8.043, 3.806, 8.137], [1.934, 2.869, 12.085], [1.314, 8.018, 11.327], [10.432, 10.447, 5.238], [4.257, 4.004, 6.151], [7.931, 1.081, 14.868], [6.981, 6.882, 20.267], [1.208, 9.593, 10.936], [10.169, 9.878, 10.603], [0.467, 5.274, 8.549], [4.657, 0.134, 12.38], [8.597, 8.366, 12.23], [1.574, 10.533, 12.174], [6.55, 6.152, 6.034], [5.443, 10.062, 23.722], [7.909, 8.642, 22.379], [2.894, 10.185, 23.835], [2.461, 2.501, 15.205], [4.189, 9.841, 19.324], [0.229, 1.385, 21.857], [2.679, 2.789, 17.411], [10.416, 10.213, 23.878], [9.745, 1.638, 23.525], [7.063, 8.133, 14.473], [0.072, 8.487, 21.744], [4.338, 3.272, 20.196], [9.512, 4.976, 23.392], [8.827, 7.427, 16.909], [0.715, 8.885, 18.089], [1.673, 6.835, 20.048], [9.081, 10.384, 16.979], [0.202, 5.205, 21.721], [3.005, 6.843, 23.763], [7.933, 4.79, 22.208], [7.854, 0.506, 18.581], [0.508, 3.302, 23.672], [8.378, 6.668, 23.853], [6.665, 10.247, 22.152], [0.809, 7.19, 15.722], [1.91, 4.602, 14.012], [5.152, 5.293, 18.241], [8.048, 6.252, 18.519], [5.473, 1.586, 21.916], [5.867, 8.484, 19.584], [4.148, 8.525, 23.273], [1.838, 3.298, 22.146], [0.358, 9.196, 16.062], [2.661, 8.552, 21.859], [1.55, 10.248, 22.229], [6.628, 2.224, 19.068], [4.2, 1.338, 23.526], [9.979, 8.79, 19.657], [2.412, 4.537, 18.733], [9.57, 8.317, 23.43], [0.318, 6.728, 23.734], [5.438, 8.611, 21.639], [2.738, 5.09, 21.918], [9.504, 0.38, 19.71], [5.726, 2.029, 24.534], [4.784, 1.444, 19.687], [9.604, 6.805, 19.699], [8.596, 3.248, 24.234], [6.874, 6.617, 22.335], [0.779, 1.437, 19.504], [7.984, 1.158, 22.804], [2.745, 1.635, 19.118], [4.268, 5.226, 23.427], [4.053, 5.191, 19.887], [2.764, 4.569, 16.171], [4.478, 1.464, 17.347], [5.237, 5.375, 21.7], [3.424, 3.302, 23.596], [1.404, 10.03, 20.173], [4.229, 7.262, 19.801], [0.794, 2.113, 17.555], [5.496, 7.054, 23.71], [2.678, 1.434, 22.004], [1.631, 6.752, 22.165], [9.414, 1.879, 15.94], [6.5, 10.484, 20.143], [5.956, 4.581, 24.214], [2.206, 9.663, 15.322], [2.707, 8.472, 19.145], [10.043, 5.163, 17.832], [0.556, 5.184, 19.494], [6.785, 3.095, 23.294], [4.549, 9.939, 15.911], [6.62, 5.208, 14.291], [0.796, 3.262, 20.289], [5.321, 6.003, 16.013], [7.61, 3.124, 18.632], [3.112, 7.634, 17.442], [2.706, 6.712, 15.845], [7.79, 4.336, 19.127], [0.272, 0.704, 15.11], [7.694, 8.942, 16.311], [9.354, 8.921, 14.758], [6.182, 7.404, 17.737], [1.881, 0.784, 13.939], [8.022, 8.886, 18.932], [3.612, 9.418, 14.936], [6.061, 0.547, 13.014], [5.494, 6.993, 14.005], [5.042, 0.289, 16.821], [7.546, 5.253, 16.547], [6.305, 10.371, 17.332], [9.496, 3.74, 15.183], [3.986, 1.38, 11.584], [9.73, 5.812, 15.944], [5.451, 6.28, 17.387], [2.38, 3.861, 15.049], [3.833, 7.992, 14.659], [8.52, 4.361, 13.46], [6.587, 5.372, 15.621], [8.481, 2.402, 17.786], [9.033, 6.388, 14.018]]}, "run_times": ["melt and quench of 2 cells with the learned potential PET-MAD, 64 runs (174 atoms): 3,039 to 5,379 s each on 4 vCPUs (AMD EPYC).", "r²SCAN relaxation, 127 runs (174 atoms): 98 to 826 s each on 16 vCPUs (AMD EPYC, Intel Xeon).", "HSE06 single point, 4 runs (174 atoms): 584 to 919 s each on 16 vCPUs (AMD EPYC, Intel Xeon)."]}